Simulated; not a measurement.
{"formula": "Ca4CuZn", "space_group": "P4/mmm", "property": "electric field gradients and quadrupole couplings", "method": {"name": "r²SCAN", "program": "dft", "known_error": "In our tests on 74 crystals, none a known magnet or with a U, 83 quadrupole couplings lay typically 10% from the measured ones, but small ones can be far off, and in four salts with nearly degenerate d orbitals Fe's Mössbauer splittings were mostly 1.6 to 3 times too large."}, "notes": ["The gradients are for atoms at rest. Vzz is the tensor's principal value of largest size. A coupling is the size of eQVzz/h, for the isotope's tabulated quadrupole moment Q (Stone, IAEA, INDC(NDS)-0833, 2021). A site's number counts its element's sites in the structure's order.", "The gradients are those of the magnetic state, whose order, uneven filling of the orbitals or slight distortion can give a site a gradient or an asymmetry that the structure's symmetry forbids. Where it makes a site's atoms differ, the largest is given. An NQR line leaves out the hyperfine field of that order, which would split it."], "caution": "Some of these results are doubtful; see the notes after them.", "structure": {"cell": {"a": 3.653, "c": 13.214}, "sites": [["Ca", "2g", 0, 0, 0.3646], ["Ca", "2h", 0.5, 0.5, 0.1283], ["Cu", "1a", 0, 0, 0], ["Zn", "1d", 0.5, 0.5, 0.5]], "relaxed_in": "r²SCAN", "starting_structure": "a calculated one from the Alexandria database"}, "values": {"sites": {"Ca1": {"Vzz_1e21_V_per_m2": 0.16, "asymmetry": 0.0, "isotope": "43Ca", "quadrupole_coupling_size_MHz": 0.156, "highest_NQR_line_MHz": 0.033}, "Ca2": {"Vzz_1e21_V_per_m2": 0.33, "asymmetry": 0.0, "isotope": "43Ca", "quadrupole_coupling_size_MHz": 0.322, "highest_NQR_line_MHz": 0.069}, "Cu": {"Vzz_1e21_V_per_m2": 0.36, "asymmetry": 0.0, "Vzz_axis": "along c", "isotope": "63Cu", "quadrupole_coupling_size_MHz": 1.92, "highest_NQR_line_MHz": 0.96}, "Zn": {"Vzz_1e21_V_per_m2": null}}}, "ground_state": {"method": "r²SCAN", "program": "dft", "energy_above_hull_meV_per_atom": 40, "magnetic_order": "ferromagnetic", "kind_of_order_is_decided_in_this_method": false}, "notes_on_the_results": {"notes": ["In 10²¹ V/m², Vzz comes out as −0.02 (asymmetry 0.00) at Zn. That isn't given as a value, since it changes much with the k-points.", "At Cu, a coarser mesh of k-points changes the gradient by 9%.", "By Löwdin's projections, Cu's d orbitals hold 9.78 electrons, and dxy + dx²−y² − (dxz + dyz)/2 − dz² is 0.00, with z along the axis of Vzz. These counts move charge from anions to cations, so they compare only between sites with like neighbours, and to about 0.03 electron. A positive imbalance makes Vzz more positive, but uneven p orbitals, which aren't counted, often outweigh it.", "At Ca1 and Ca2, a coarser mesh of k-points may change the gradient by up to a quarter, or by 0.04 × 10²¹ V/m² where it is small.", "The remaining notes are on the crystal's structure and ground state.", "The magnetic order is undecided, since no order with opposed spins was tried. DFT often gives a metal weak moments that the real one lacks, so this one's may not be real."]}, "run_times": {"this_property": ["r²SCAN single point with electric field gradients, 2 runs (6 atoms, spin-polarised): 33 s (1,176 k-points) and 51 s (2,312 k-points) on 16 vCPUs (AMD EPYC).", "r²SCAN single point (6 atoms, 484 k-points, spin-polarised): 67 s on 4 vCPUs (AMD EPYC).", "Together these used 27 vCPU-minutes."]}}